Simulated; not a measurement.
{"formula": "Sr4Ti3IrO12", "space_group": "P4/m", "property": "infrared spectrum", "method": {"name": "r²SCAN+U (U = 1.4 eV on Ti), from the harmonic vibrations at Γ and the Born charges, with those charges from Berry phases, and with the electronic permittivity in HSE06", "program": "dft", "known_error": "In our tests of r²SCAN on 200 measured infrared and Raman lines of 41 crystals, half of the frequencies were within 1.6% and nine in ten within 7%, soft ones worst, but no intensity was compared with a measurement; none of those tests was on a magnet or was in r²SCAN+U."}, "notes": ["By symmetry, the optical modes are 7Ag + 5Bg + 6Eg, seen in Raman spectra alone; 8Au + 11Eu, seen in infrared spectra alone; and 3Bu, seen in neither.", "Only a few kinds of bond are examined in naming a mode's motion, so it may also stretch others.", "The magnetic order has less symmetry than the atoms, and the modes are averaged over its domains, so any splitting that it causes is left out.", "The lines are at their harmonic, transverse frequencies. Stability away from Γ wasn't calculated. Intensities are areas, averaged over directions and for a mole of the formula as it's written. A relative one has the largest as 100, and is null where symmetry forbids the line. Brackets give the direction of the field that is absorbed. Only the main shares of the kinetic energy are given.", "The remaining notes are on the crystal's structure and ground state.", "The ground state's band edges weren't searched for again with spin–orbit coupling, so its gap with that may be too wide. The ground state's two gaps alone don't show whether spin–orbit coupling has inverted the bands.", "With spin–orbit coupling a gap in r²SCAN is usually too narrow, unless the bands are inverted, so it needn't be nearer the real one than the gap without.", "The magnetic orders were compared without spin–orbit coupling, which is strong on Ir, and can change which is lowest.", "r²SCAN can choose the wrong magnetic order, or give one to a crystal that really has none."], "caution": "Some of these results are doubtful; see the notes after them.", "values": {"infrared_active_lines": 19, "strongest_line_cm-1": 186, "its_intensity_km_per_mol": 6680, "total_intensity_km_per_mol": 37078, "highest_polar_longitudinal_frequency_cm-1": 791, "lines": [{"frequency_cm-1": 44, "symmetry": "Eg", "relative_intensity": null, "raman_active": true, "kinetic_energy": "O 98%"}, {"frequency_cm-1": 93, "symmetry": "Ag", "relative_intensity": null, "raman_active": true, "kinetic_energy": "O 86%"}, {"frequency_cm-1": 98, "symmetry": "Au (∥ c)", "relative_intensity": 58, "raman_active": false, "kinetic_energy": "Ti 57%, O 18%, Ir 17%", "motion": "stretches Ti–O"}, {"frequency_cm-1": 105, "symmetry": "Eg", "relative_intensity": null, "raman_active": true, "kinetic_energy": "Sr 99%"}, {"frequency_cm-1": 109, "symmetry": "Eu (⊥ c)", "relative_intensity": 11, "raman_active": false, "kinetic_energy": "Sr 74%"}, {"frequency_cm-1": 111, "symmetry": "Bu", "relative_intensity": null, "raman_active": false, "kinetic_energy": "Sr 98%"}, {"frequency_cm-1": 117, "symmetry": "Eu (⊥ c)", "relative_intensity": 45, "raman_active": false, "kinetic_energy": "Sr 48%, Ir 22%, Ti 16%"}, {"frequency_cm-1": 120, "symmetry": "Ag", "relative_intensity": null, "raman_active": true, "kinetic_energy": "O 99%"}, {"frequency_cm-1": 139, "symmetry": "Eg", "relative_intensity": null, "raman_active": true, "kinetic_energy": "Sr 98%"}, {"frequency_cm-1": 144, "symmetry": "Bg", "relative_intensity": null, "raman_active": true, "kinetic_energy": "Sr 100%"}, {"frequency_cm-1": 162, "symmetry": "Au (∥ c)", "relative_intensity": 0, "raman_active": false, "kinetic_energy": "Sr 50%, Ti 34%"}, {"frequency_cm-1": 170, "symmetry": "Eu (⊥ c)", "relative_intensity": 5, "raman_active": false, "kinetic_energy": "Ti 40%, O 34%, Sr 22%"}, {"frequency_cm-1": 186, "symmetry": "Eu (⊥ c)", "relative_intensity": 100, "raman_active": false, "kinetic_energy": "O 47%, Ti 38%", "motion": "stretches Ti–O"}, {"frequency_cm-1": 189, "symmetry": "Ag", "relative_intensity": null, "raman_active": true, "kinetic_energy": "Sr 85%, O 15%"}, {"frequency_cm-1": 246, "symmetry": "Au (∥ c)", "relative_intensity": 7, "raman_active": false, "kinetic_energy": "O 45%, Ir 29%, Ti 26%"}, {"frequency_cm-1": 261, "symmetry": "Eg", "relative_intensity": null, "raman_active": true, "kinetic_energy": "O 99%"}, {"frequency_cm-1": 263, "symmetry": "Eu (⊥ c)", "relative_intensity": 9, "raman_active": false, "kinetic_energy": "O 69%, Ti 22%"}, {"frequency_cm-1": 283, "symmetry": "Eu (⊥ c)", "relative_intensity": 1, "raman_active": false, "kinetic_energy": "O 97%"}, {"frequency_cm-1": 291, "symmetry": "Au (∥ c)", "relative_intensity": 36, "raman_active": false, "kinetic_energy": "O 60%, Ti 30%"}, {"frequency_cm-1": 298, "symmetry": "Bu", "relative_intensity": null, "raman_active": false, "kinetic_energy": "O 100%"}, {"frequency_cm-1": 314, "symmetry": "Eu (⊥ c)", "relative_intensity": 89, "raman_active": false, "kinetic_energy": "O 67%, Ti 23%"}, {"frequency_cm-1": 327, "symmetry": "Bu", "relative_intensity": null, "raman_active": false, "kinetic_energy": "O 99%"}, {"frequency_cm-1": 332, "symmetry": "Eg", "relative_intensity": null, "raman_active": true, "kinetic_energy": "O 100%"}, {"frequency_cm-1": 344, "symmetry": "Eu (⊥ c)", "relative_intensity": 17, "raman_active": false, "kinetic_energy": "Ti 55%, O 29%"}, {"frequency_cm-1": 359, "symmetry": "Au (∥ c)", "relative_intensity": 17, "raman_active": false, "kinetic_energy": "Ti 83%"}, {"frequency_cm-1": 420, "symmetry": "Bg", "relative_intensity": null, "raman_active": true, "kinetic_energy": "O 100%"}, {"frequency_cm-1": 427, "symmetry": "Eg", "relative_intensity": null, "raman_active": true, "kinetic_energy": "O 100%"}, {"frequency_cm-1": 465, "symmetry": "Bg", "relative_intensity": null, "raman_active": true, "kinetic_energy": "O 100%"}, {"frequency_cm-1": 466, "symmetry": "Eu (⊥ c)", "relative_intensity": 4, "raman_active": false, "kinetic_energy": "Ti 80%, O 17%"}, {"frequency_cm-1": 492, "symmetry": "Au (∥ c)", "relative_intensity": 6, "raman_active": false, "kinetic_energy": "O 95%", "motion": "stretches Ti–O"}, {"frequency_cm-1": 508, "symmetry": "Au (∥ c)", "relative_intensity": 9, "raman_active": false, "kinetic_energy": "O 51%, Ti 49%"}, {"frequency_cm-1": 518, "symmetry": "Bg", "relative_intensity": null, "raman_active": true, "kinetic_energy": "O 100%", "motion": "stretches Ti–O"}, {"frequency_cm-1": 530, "symmetry": "Eu (⊥ c)", "relative_intensity": 24, "raman_active": false, "kinetic_energy": "O 99%", "motion": "stretches Ti–O"}, {"frequency_cm-1": 581, "symmetry": "Au (∥ c)", "relative_intensity": 36, "raman_active": false, "kinetic_energy": "O 94%", "motion": "stretches Ir–O and Ti–O"}, {"frequency_cm-1": 585, "symmetry": "Eu (⊥ c)", "relative_intensity": 81, "raman_active": false, "kinetic_energy": "O 95%", "motion": "stretches Ir–O and Ti–O"}, {"frequency_cm-1": 597, "symmetry": "Ag", "relative_intensity": null, "raman_active": true, "kinetic_energy": "O 99%", "motion": "stretches Ti–O"}, {"frequency_cm-1": 651, "symmetry": "Bg", "relative_intensity": null, "raman_active": true, "kinetic_energy": "O 100%", "motion": "stretches Ir–O and Ti–O"}, {"frequency_cm-1": 748, "symmetry": "Ag", "relative_intensity": null, "raman_active": true, "kinetic_energy": "O 100%", "motion": "stretches Ti–O and Ir–O"}, {"frequency_cm-1": 816, "symmetry": "Ag", "relative_intensity": null, "raman_active": true, "kinetic_energy": "O 100%", "motion": "stretches Ti–O and Ir–O"}, {"frequency_cm-1": 825, "symmetry": "Ag", "relative_intensity": null, "raman_active": true, "kinetic_energy": "O 100%", "motion": "stretches Ti–O"}]}, "structure": {"cell": {"a": 5.506, "c": 7.903}, "sites": [["Sr", "4i", 0, 0.5, 0.2444], ["Ti", "1a", 0, 0, 0], ["Ti", "1b", 0, 0, 0.5], ["Ti", "1c", 0.5, 0.5, 0], ["Ir", "1d", 0.5, 0.5, 0.5], ["O", "2g", 0, 0, 0.2496], ["O", "2h", 0.5, 0.5, 0.2441], ["O", "4j", 0.2306, 0.2676, 0], ["O", "4k", 0.2246, 0.7278, 0.5]], "relaxed_in": "r²SCAN", "starting_structure": "a calculated one from the Open Quantum Materials Database"}, "ground_state": {"method": "r²SCAN", "program": "dft", "energy_above_hull_meV_per_atom": 0, "magnetic_order": "antiferromagnetic"}, "notes_on_the_results": {"notes": ["Those differ slightly, which adds to the error of any difference between the runs, and can by itself fail a check.", "In r²SCAN the gap is under 0.3 eV, so the crystal was relaxed again in r²SCAN+U, with a U of 1.4 eV on Ti. These results are for that crystal, and the structure that is given is the one from which it began. The new cell is 0.2% larger, and its gap on the k-mesh is 0.31 eV. In our tests HSE06's electronic permittivity was 5% below the measured one in MnO, and 7 to 25% below PBEsol+U's in four oxides.", "The second strongest line, at 314 cm⁻¹, is 89% as strong as the strongest, so a small error could make them change places.", "The Born charges, as means over directions and each element's atoms, are 2.55 for Sr, 7.29 for Ti, 3.75 for Ir and −2.98 for O. A line's dipole needn't follow from the mean Born charges, since their principal values run from 2.24 to 4.51 for Ir and from −5.66 to −1.36 for O.", "Spin–orbit coupling more than halves the gap in r²SCAN, so these values, which leave it out, may be far off.", "The remaining notes are on the crystal's structure and ground state.", "The crystal's relaxation began in space group P-1 with 20 atoms in the primitive cell, and ended within 0.03 Å of the higher symmetry of space group P4/m.", "Without a U, the gap in r²SCAN of a compound with moments on an open d shell can be several times too narrow.", "Spin–orbit coupling takes the ground state's largest spin moment from 0.37 to 0.09 μB."]}, "run_times": {"this_property": ["r²SCAN+U single point, 2 runs (40 atoms, spin-polarised): 31 s (16 k-points) and 2.5 min (128 k-points) on 16 vCPUs (Intel Xeon).", "r²SCAN+U relaxation, 2 runs (40 atoms, spin-polarised): 2.5 min (90 k-points, 2 steps) and 3.5 min (36 k-points, 9 steps) on 16 vCPUs (Intel Xeon).", "r²SCAN+U single point with band energies, 2 runs (40 atoms, 90 k-points, spin-polarised): 3.0 min (bands at 80 k-points) and 5.3 min (bands at 175 k-points) on 16 vCPUs (Intel Xeon).", "r²SCAN+U finite-difference Γ-point phonons with their ground state (40 atoms, 90 k-points, spin-polarised): 4.7 h on 16 vCPUs (Intel Xeon).", "r²SCAN+U single point with Berry-phase polarisation (40 atoms, 5×5×5 k-mesh, spin-polarised): 11 min on 16 vCPUs (Intel Xeon).", "r²SCAN+U single point with Berry-phase polarisation, 60 runs (40 atoms, 5×5×5 k-mesh, spin-polarised): 2.1 to 8.4 min each on 16 vCPUs, summing to 4.6 h.", "HSE06 single point (40 atoms, 16 k-points, spin-polarised): 3.0 min on 16 vCPUs (Intel Xeon).", "HSE06 DFPT permittivity and Born charges with their ground state (40 atoms, 16 k-points, further k-points of its own for the field's response, spin-polarised): 2.0 h on 32 vCPUs (Intel Xeon).", "Together these used 221 vCPU-hours."]}}